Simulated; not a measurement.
{"formula": "Ti2CuBi3", "space_group": "P-4m2", "property": "relaxed structure and formation energy", "method": {"name": "r²SCAN", "program": "dft", "known_error": "On compounds other than oxides and halides in our tests, it missed measured formation enthalpies by 0.06 eV per atom and volumes by 1.6% on average. Its competing phases and elements may have used any of our builds. Put on one zero, their energies agreed within 0.13 meV per atom in nine of ten, but about one magnetic run in fifty ended in another state."}, "notes": ["A learned potential took the relaxation's first steps, and DFT finished it. No distortion of lower symmetry was looked for, except any that an order of spins or orbitals brings, so the crystal may be unstable against one.", "The values with spin–orbit coupling rest on a further run, with no atom moved and the spins started along c. All the others leave it out. In our tests on four compounds of Pb, formation energies lay 0.12 eV per atom below measured enthalpies on average without the coupling, and 0.03 below with it.", "The hull is built from a list of measured and predicted phases of these elements, in the same method. Most of those were relaxed by a learned potential and then loosely by DFT, which in a few left the potential's cell as it was.", "In our tests the cohesive energies of 22 transition metals missed by 0.4 eV per atom on average, and a compound carries its elements' errors in proportion.", "Without spin–orbit coupling, which lowers free atoms of Tl, Pb, Bi and Po, the cohesive energy is too high.", "The states at the Fermi level are averaged over about 0.1 eV.", "A label such as Bi1 counts that element's sites, in the structure's order.", "The formation energy is relative to ω-Ti (lower in r²SCAN than its usual form), fcc Cu and rhombohedral Bi.", "Our list of phases has no other structure of this formula, so none was compared."], "caution": "Some of these results are doubtful; see the notes after them.", "values": {"formation_energy_eV_per_atom": -0.038, "energy_above_hull_meV_per_atom": 124, "cohesive_energy_eV_per_atom": 3.39, "band_gap_eV": 0.0, "states_at_fermi_level_per_eV_per_atom": 0.67, "unenhanced_sommerfeld_coefficient_mJ_per_K2_per_mol_of_atoms": 1.58, "density_g_per_cm3": 10.04, "volume_Å3_per_atom": 21.67, "magnetic_order": "ferromagnetic", "kind_of_order_is_decided_in_this_method": false, "net_moment_μB_per_formula_unit": 0.85, "formation_energy_with_spin_orbit_eV_per_atom": -0.005, "band_gap_with_spin_orbit_eV": 0.0, "dimensions_of_bonding": 3, "is_polar": false, "nearest_neighbours_Å": {"Cu–Bi": 2.77, "Ti–Bi": 2.92}, "neighbours": {"Ti": "7 Bi (4 at 2.92, 2 at 2.95 and 1 at 3.14 Å) and 2 Cu at 2.95 Å", "Cu": "4 Bi at 2.77 Å and 4 Ti at 2.95 Å", "Bi1": "4 Cu at 2.77 Å and 4 Ti at 2.95 Å", "Bi2": "5 Ti (4 at 2.92 and 1 at 3.14 Å)"}, "shortest_distances_of_other_pairs_Å": {"Bi–Bi": 3.54, "Ti–Ti": 3.91, "Cu–Cu": 3.91}, "lowest_mixture_of_other_formulas": [{"formula": "TiBi2", "space_group": "I4/mcm", "share_of_atoms": 0.429, "formation_energy_eV_per_atom": -0.164, "structure_is_by_analogy": true}, {"formula": "Ti8Bi9", "space_group": "P4/nmm", "share_of_atoms": 0.405, "formation_energy_eV_per_atom": -0.227, "structure_is_from": "the Materials Project"}, {"formula": "Cu", "share_of_atoms": 0.167}], "energy_above_that_mixture_meV_per_atom": 124}, "structure": {"cell": {"a": 3.91, "c": 8.504}, "sites": [["Ti", "2g", 0, 0.5, 0.2605], ["Cu", "1a", 0, 0, 0], ["Bi", "1b", 0.5, 0.5, 0], ["Bi", "2g", 0, 0.5, 0.6296]], "relaxed_in": "r²SCAN", "before_relaxation": {"source": "a guess, made by putting other elements into a known structure and scaling its cell", "space_group": "P-4m2", "cell": {"a": 3.913, "c": 8.503}, "sites": [["Ti", "2g", 0, 0.5, 0.2626], ["Cu", "1a", 0, 0, 0], ["Bi", "1b", 0.5, 0.5, 0], ["Bi", "2g", 0, 0.5, 0.6251]]}}, "notes_on_the_results": {"notes": ["Another state ties with parallel spins, which are shown by convention.", "The magnetic order is undecided, since the lowest states are too close to rank with confidence. DFT often gives a metal weak moments that the real one lacks, so this one's may not be real.", "Its states at the Fermi level have no value with spin–orbit coupling, since the ground state and the further runs with it and without it don't all have the same net moment, which may or may not be the coupling's doing."]}, "run_times": {"relaxation_and_ground_state": ["The learned potential PET-MAD, first guess at the structure, which DFT may not use (6 atoms): 11 s on 4 vCPUs (AMD EPYC).", "r²SCAN single point, 13 runs: from 5 s (6 atoms, 294 k-points, light settings) to 67 s (12 atoms, 128 k-points, spin-polarised, light settings) on 4 vCPUs (AMD EPYC), summing to 5.3 min.", "r²SCAN single point, 3 runs (12 atoms, spin-polarised): from 21 s to 31 s (both of those: 400 k-points) on 16 vCPUs (AMD EPYC), summing to 78 s.", "r²SCAN relaxation (6 atoms, 294 k-points, 5 steps): 17 s on 4 vCPUs (AMD EPYC).", "r²SCAN relaxation, 3 runs (4 steps): from 13 s (6 atoms, 648 k-points) to 76 s (12 atoms, 400 k-points, spin-polarised) on 16 vCPUs (AMD EPYC), summing to 1.7 min.", "r²SCAN single point with band energies (6 atoms, 800 k-points, bands at 164 k-points, spin-polarised): 19 s on 16 vCPUs (AMD EPYC).", "r²SCAN single point with density of states (6 atoms, 144 k-points, 1,152-point k-mesh for the density of states, spin-polarised): 32 s on 4 vCPUs (AMD EPYC).", "r²SCAN+SOC single point with density of states (6 atoms, 144 k-points, 1,152-point k-mesh for the density of states): 23 s on 16 vCPUs (AMD EPYC).", "Together these used 84 vCPU-minutes."]}}